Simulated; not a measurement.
{"formula": "KLaTeSe", "space_group": "R3m", "property": "orbital make-up of the electronic states", "method": {"name": "r²SCAN+rVV10, with Löwdin's projections of the states", "program": "our DFT code", "known_error": "In our tests on 61 crystals, our DFT code and VASP agreed within 0.05 eV on a centre and 1 point on a share nine times in ten, but another choice of orbitals often changes a share by 10 to 60% of itself, and typically moves a centre by 0.1 eV, or by 0.3 for an early metal's d and 0.7 for a metal's p."}, "notes": ["Our DFT code projects the states on free atoms' orbitals, made orthogonal by Löwdin's method, and our own script averages over energy, so counts and shares are approximate.", "A shell's centre is the mean energy of the middle 80% of its filled states, over all its element's atoms, and its marks are the means around their 10% and 90% points. Its count includes its share of the bonds, so a formally empty shell has one too.", "Energies are from the valence-band top, and states are counted down to −12 eV, or −17 for K 3p, La 5d, Te 5s, Te 5p and Se 4p. A shell may have gaps between its marks, so its centre is a mean and needn't be a level. Weight in a distant band can pull a mark far out, and the centre too.", "The shares of the highest filled and the lowest empty state are means over any states that are degenerate with them. Those within 0.3 eV can differ, since a flatter band nearby can outweigh that state.", "The rest of the states lies in shells that aren't named, such as most elements' outer s, or in no orbital, as between the atoms. Most metals' empty p shells aren't projected on, so their neighbours' counts and shares take in part of that weight.", "The d shell of La is wide enough to take in part of the neighbours' states, so its weight in the filled states can be too high.", "The f shell of La is empty in the free atom, so its count is mixed in from other states, and its weight in the filled states depends much on the projection.", "r²SCAN puts the empty f levels of La too low, so their share of the lowest empty states can be too high.", "These states are calculated without spin–orbit coupling, which would split Se 4p and Te 5p.", "The remaining notes are on the crystal's structure and ground state.", "The gap in r²SCAN+rVV10 is typically 20 to 30% too narrow, by our tests.", "With spin–orbit coupling a gap in r²SCAN+rVV10 is usually too narrow, so it needn't be nearer the real one than the gap without."], "values": {"filled_shells": {"K 3p": {"electrons_per_atom": 6.0, "centre_eV": -13.29, "lower_mark_eV": -13.4, "upper_mark_eV": -13.2}, "La 5d": {"electrons_per_atom": 1.8, "centre_eV": null, "lower_mark_eV": null, "upper_mark_eV": -0.8}, "La 4f": {"electrons_per_atom": 0.2, "centre_eV": -0.85, "lower_mark_eV": -3.0, "upper_mark_eV": -0.3}, "Te 5s": {"electrons_per_atom": 1.7, "centre_eV": -9.46, "lower_mark_eV": -9.6, "upper_mark_eV": -9.4}, "Te 5p": {"electrons_per_atom": 4.8, "centre_eV": -1.03, "lower_mark_eV": -2.1, "upper_mark_eV": -0.4}, "Se 4p": {"electrons_per_atom": 4.9, "centre_eV": -1.66, "lower_mark_eV": -2.3, "upper_mark_eV": -0.7}}, "shares_within_0.3_eV_of_the_valence_band_top_percent": {"Te 5p": 68, "Se 4p": 17, "La 5d": 7, "La 4f": 6, "the rest": 2}, "shares_within_0.3_eV_of_the_conduction_band_bottom_percent": {"La 5d": 73, "La 4f": 6, "Se 4p": 5, "Te 5p": 3, "the rest": 14}, "shares_of_the_highest_filled_state_percent": {"Te 5p": 67, "Se 4p": 20, "La 4f": 8, "La 5d": 3, "the rest": 1}, "shares_of_the_lowest_empty_state_percent": {"La 5d": 77, "Se 4p": 5, "Te 5p": 2, "La 4f": 1, "the rest": 15}}, "structure": {"cell": {"a": 4.542, "c": 23.478}, "sites": [["K", "3a", 0, 0, 0], ["La", "3a", 0, 0, 0.4899], ["Te", "3a", 0, 0, 0.2363], ["Se", "3a", 0, 0, 0.7576]], "relaxed_in": "r²SCAN+rVV10", "starting_structure": "a calculated one from the Alexandria database"}, "ground_state": {"method": "r²SCAN+rVV10", "program": "our DFT code", "energy_above_hull_meV_per_atom": 11, "magnetic_order": "none"}, "notes_on_the_results": {"notes": ["Part of La 5d lies far down, among the s bands, which pull its lower mark down to −9.2 eV, and can pull its centre too, which comes out at −2.23 eV, so neither is given as a value.", "The highest energy at which K 3p holds most of the states is −13.20 eV, and the next band begins 1.50 eV above that."]}, "run_times": {"this_property": ["Our DFT code, r²SCAN+rVV10 single point with density of states (4 atoms, 7×7×7 k-mesh, 14×14×14 k-mesh for the density of states): 19 s on 16 vCPUs (Intel Xeon)."]}}